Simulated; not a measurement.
{"formula": "Mg5TeSe4", "space_group": "I-4m2", "property": "Pockels effect", "method": {"name": "r²SCAN perturbation theory for χ⁽²⁾, the Raman tensors and the Born charges, and r²SCAN+rVV10 finite displacements for the vibrations at Γ, in a clamped cell at 0 K and at low optical frequency", "program": "The DFT code, with our own scripts for combining those by Veithen, Gonze and Ghosez's formula", "known_error": "In our tests on ten bulk crystals with gaps over 1.5 eV in r²SCAN, a main entry was typically 16% from the measured one and 0.6 to 1.3 times it, but three or four times off against films of AlN and GaN, and other entries were rougher."}, "notes": ["r is in Voigt's notation, with x, y and z along a, b and c. Symmetry gives the entries that aren't listed, and all change sign in the inverted crystal.", "Each largest value is over all polarisations of the light and directions of the field. The field's sense, which isn't given, is the one that makes r positive, and its parts' signs follow that.", "A field E changes the refractive index n by −n³rE/2.", "The values leave out spin–orbit coupling.", "The remaining notes are on the crystal's structure and ground state.", "The gap in r²SCAN+rVV10 is typically 20 to 30% too narrow, by our tests."], "structure": {"cell": {"a": 4.274, "c": 29.988}, "sites": [["Mg", "2a", 0, 0, 0], ["Mg", "4e", 0, 0, 0.1925], ["Mg", "4e", 0, 0, 0.4041], ["Te", "2c", 0, 0.5, 0.25], ["Se", "4f", 0, 0.5, 0.048], ["Se", "4f", 0, 0.5, 0.6441]], "relaxed_in": "r²SCAN+rVV10", "starting_structure": "a calculated one, made by putting other elements into a structure from the Materials Project or the Crystallography Open Database and relaxing it with the learned potential PET-OMat"}, "values": {"largest_r_pm_per_V": 0.33, "largest_n3r_pm_per_V": 3.03, "largest_n3r_over_the_permittivity_along_the_field_pm_per_V": 0.44, "of_the_largest_r": {"light_polarised": "at θ = 58° from z and φ = 0° from x", "field": "at θ = 49° from z and φ = 0° from x", "electrons_part_pm_per_V": 1.04, "ions_part_pm_per_V": -0.71, "clamped_permittivity_along_the_field": 6.81, "vibrations_that_give_most": [{"frequency_cm-1": 273, "part_pm_per_V": -0.3, "kinetic_energy": "76% on Mg and 24% on Se"}, {"frequency_cm-1": 267, "part_pm_per_V": -0.29, "kinetic_energy": "78% on Mg and 19% on Se"}]}, "r_pm_per_V": {"r13": 0.3, "r51": 0.27}, "electrons_parts_pm_per_V": {"r13": 0.9, "r51": 0.9}, "ions_parts_pm_per_V": {"r13": -0.6, "r51": -0.63}, "refractive_indices_for_light_polarised": {"across c": 2.103, "along c": 2.104}}, "ground_state": {"method": "r²SCAN+rVV10", "program": "dft", "energy_above_hull_meV_per_atom": 30, "magnetic_order": "none"}, "notes_on_the_results": {"notes": ["The electrons' response keeps r²SCAN's own gap, which is about 2.6 eV on its k-mesh, though a mesh can miss the band edges. The cell is clamped, as above its acoustic resonances, so the part that a piezoelectric strain adds is left out.", "The product n³r is largest for about the same light and field as r.", "The ratio of n³r to the clamped permittivity along the field is largest for about the same light and field as r."]}, "run_times": {"this_property": ["r²SCAN DFPT Raman tensors and χ⁽²⁾ with their ground state (10 atoms, 49 k-points, 200-point k-mesh for the density and further k-points of its own for the field's response): 2.9 min on 16 vCPUs (AMD EPYC).", "r²SCAN+rVV10 finite-difference Γ-point phonons with their ground state (10 atoms, 81 k-points): 63 s on 16 vCPUs (AMD EPYC).", "r²SCAN DFPT permittivity and Born charges with their ground state (10 atoms, 81 k-points, further k-points of its own for the field's response): 41 s on 4 vCPUs (AMD EPYC 9R05).", "Together these used 65 vCPU-minutes."]}}